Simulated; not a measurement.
{"formula": "CaMg3GeN4", "space_group": "Cm", "property": "point defect", "of": {"defect": "La on Ca's site"}, "method": {"name": "HSE06 supercell at one k-point, with the atoms held where r²SCAN left them after a search in PBEsol, and corrected for its size", "program": "VASP 6.6.1, with our DFT code for the band gap and the permittivities, and pydefect 0.10.1 for the correction"}, "notes": ["Charges from +1 to −1 were calculated, in a supercell of 72 atoms whose images lie 10.6 Å apart. There, at one mean-value k-point, away from Γ, VASP relaxed eleven defect structures with PBEsol, and then, with r²SCAN, the best at each charge that the defect held. A relaxation stops, often at its first step in the second functional, once it is predicted to gain under 4 meV more in the first or 8 meV in the second, and that gain is counted. One that runs out of steps may have up to 50 meV left. The size correction (after Kumagai and Oba) uses a static permittivity of 10.5 to 15.8 by axis.", "Only the nearest neighbours are listed, so longer bonds may be left out.", "A shallow level's depth isn't the hybrid's own, since the model takes its mass and permittivity from the study in r²SCAN.", "The remaining notes are on the crystal's structure and ground state.", "The gap in r²SCAN is typically 20 to 30% too narrow, by our tests."], "caution": "Some of these results are doubtful; see the notes after them.", "values": {"host_band_gap_eV": 2.32, "stable_charges": [1, 0], "transition_levels": [{"charges": "+1/0", "above_valence_band_eV": 2.3, "below_conduction_band_eV": 0.02, "kind": "shallow donor"}]}, "structure": {"cell": {"a": 11.378, "b": 3.296, "c": 8.249, "beta": 131.99}, "sites": [["Ca", "2a", 0, 0, 0], ["Mg", "2a", 0.1413, 0, 0.7886], ["Mg", "2a", 0.3381, 0, 0.5367], ["Mg", "2a", 0.7895, 0, 0.152], ["Ge", "2a", 0.5856, 0, 0.3785], ["N", "2a", 0.1395, 0, 0.5378], ["N", "2a", 0.3815, 0, 0.1127], ["N", "2a", 0.5566, 0, 0.8377], ["N", "2a", 0.7257, 0, 0.333]], "relaxed_in": "r²SCAN", "starting_structure": "a calculated one, made by putting other elements into a structure from the Materials Project or the Crystallography Open Database and relaxing it with the learned potential PET-OMat"}, "ground_state": {"method": "r²SCAN", "program": "our DFT code", "energy_above_hull_meV_per_atom": 47, "magnetic_order": "none"}, "notes_on_the_results": {"notes": ["VASP then ran HSE06 on three of the defect's structures and on the perfect cell, with the atoms held. Those are the states that were stable in r²SCAN or might become so, with any other spin that lay lowest in PBEsol but that neither of the two could hold, and the hybrid hasn't tested any other charge. The valence-band top is the perfect cell's highest level, moved by r²SCAN's step from its k-point to the true top, and the gap of 2.3 eV is HSE06's by our DFT code.", "As the Fermi level rises through the gap, the defect's charge goes from +1 to 0. (+1/0) is shallow: no deeper state of its electron was found, and a hydrogen-like model with a calculated band mass of 0.27 free-electron masses binds it by roughly 0.02 eV. No negative state was found to be stable in the gap (though the crossing (+1/−1) lies only 0.07 eV inside the conduction band).", "Counting from the valence-band top, the study from r²SCAN's energies, in the same gap, has (+1/0) shallow, about 0.02 eV from the conduction-band bottom by a hydrogen-like model.", "At a charge of +1, it has 6 N at 2.46 to 2.75 Å, where Ca had 6 N at 2.47 to 2.72 Å.", "In HSE06 some of the charge is in a band at a charge of 0, so that state is left out.", "Where La has a partly filled d or f shell, its levels are less sure, since its structures and spins come from semilocal functionals, and a hybrid too can misplace such a shell. At a charge of −1 the extra electrons spread widely from each of the search's usual starting structures that settled in PBEsol, whose conduction band lies too low. So four distorted starting structures were relaxed again at a k-point where that band lies 0.77 eV higher. The lowest structure that kept those electrons localised was relaxed in r²SCAN at the usual k-point, and kept them there too.", "These further numbers aren't settled. A state at a charge of 0 isn't counted, since some of the charge is in a band. If it is counted, then by HSE06's own states, at +1, 0 and −1, (+1/0) lies 0.15 eV inside the conduction band. The energy of so spread an electron depends on the cell. At its one k-point, the perfect crystal's lowest empty level lies 0.52 eV above the conduction-band bottom, and the electron gains up to 0.14 eV by exchange with itself.", "The remaining notes are on the crystal's structure and ground state.", "The crystal lies 47 meV per atom above another structure of this formula, one built by analogy with a form of CaMg₃SiN₄, in space group I4_1/a."], "on_the_method": {"known_error": "Twenty donors' levels were 0.13 eV from measured ones on average, but the eight deeper than 0.1 eV were 0.3 off and the worst 1.2."}}, "run_times": {"this_property": ["Our DFT code, r²SCAN single point (9 atoms, 81 k-points): 13 s on 4 vCPUs (Intel Xeon).", "Our DFT code, HSE06 single point with band energies (9 atoms, 81 k-points, bands at 2 k-points): 62 s on 16 vCPUs (Intel Xeon).", "Our DFT code, r²SCAN single point with band energies (9 atoms, 192 k-points, bands at 4 k-points): 18 s on 4 vCPUs (Intel Xeon).", "Our DFT code, r²SCAN DFPT Γ-point phonons, permittivity and Born charges with their ground state (9 atoms, 144 k-points, further k-points of its own for the field's response): 4.3 min on 4 vCPUs (Intel Xeon Platinum 8259CL).", "pydefect, finite-size charge corrections, 13 runs: 2 s each on 4 vCPUs, summing to 26 s.", "Its runs, timed or not, include those on the perfect crystal, and the semilocal search for the defect's structures."]}}